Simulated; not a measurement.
{"formula": "BaZnPF", "space_group": "P4/nmm", "property": "vacancy", "of": {"defect": "Ba vacancy", "charge": 0}, "method": {"name": "r²SCAN supercell, relaxed in a fixed cell", "program": "dft", "known_error": "In 25 pure metals the vacancy's energy was 0.3 eV from the measured one on average and up to 1.1 eV off, and five vacancies other than O's in compounds with a gap were 0.2 to 1.1 eV too low; no alloy or metallic compound was checked, and of magnetic compounds only two oxides, whose O vacancies were 0.3 and 0.9 eV too high."}, "notes": ["It is in a supercell of 64 atoms that repeats every 11.7 Å.", "In the compound the chemical potential of Ba is at most its element's, and wherever it is lower, the vacancy costs less by as much.", "Only the neutral defect was calculated, though in a crystal with a gap a charged one may cost less."], "caution": "Some of these results are doubtful; see the notes after them.", "structure": {"origin_choice": 2, "cell": {"a": 4.141, "c": 9.497}, "sites": [["Ba", "2c", 0.25, 0.25, 0.3312], ["Zn", "2a", 0.75, 0.25, 0], ["P", "2c", 0.25, 0.25, 0.8531], ["F", "2b", 0.75, 0.25, 0.5]], "relaxed_in": "r²SCAN", "starting_structure": "a measured one from the Crystallography Open Database"}, "values": {"formation_energy_with_its_atom_put_in_its_element_eV": 5.7, "the_same_with_no_atom_moved_eV": 6.65, "element_as": "bcc Ba (space group Im-3m)", "change_of_net_moment_muB": 0.0}, "ground_state": {"method": "r²SCAN", "program": "dft", "energy_above_hull_meV_per_atom": 0, "magnetic_order": "none"}, "notes_on_the_results": {"notes": ["Relaxing moves the nearest atoms: 4 F by 0.24 Å outwards.", "The crystal's gap in r²SCAN is 0.72 eV, and the vacancy leaves 2.0 holes in the valence band or near it. Electrons or holes crowd the band of so small a cell, and an estimate of that, 0.31 eV, has been taken off the energy. Even so, the vacancy's energy can lie 0.5 eV from a lone one's.", "Many real oxides, nitrides and halides trap a hole on one or two anions beside a cation's vacancy, and a functional without exact exchange tends to spread it. So such a vacancy's empty levels may lie much deeper in the gap, and nothing here shows that it is a shallow acceptor.", "A learned potential (PET-OMat) gave DFT its first guess, and found no other low minimum by pushing the atoms around this vacancy. A further starting structure for DFT had a new bond between two of the vacancy's anions. That gave no clearly lower form.", "The remaining notes are on the crystal's structure and ground state.", "At its size, the gap in r²SCAN is typically 20 to 40% too narrow, by our tests, and can be under half the real one."]}, "run_times": {"this_property": ["The learned potential PET-OMat, relaxations of a supercell with a vacancy (63 atoms, 1 defect position): 31 s on 16 vCPUs (Intel Xeon).", "r²SCAN relaxation in a fixed cell, 3 runs (2×2×2 k-mesh): from 20 s (63 atoms, 5 steps) to 39 s (63 atoms, 7 steps) on 16 vCPUs (AMD EPYC), summing to 79 s.", "r²SCAN single point, 5 runs (63 atoms): from 27 s to 35 s (both of those: 2×2×2 k-mesh, spin-polarised) on 16 vCPUs (AMD EPYC), summing to 2.6 min.", "r²SCAN single point, 2 runs: 8 s (8 atoms, 64 k-points) and 40 s (63 atoms, 2×2×2 k-mesh) on 4 vCPUs (AMD EPYC).", "Together these used 74 vCPU-minutes.", "Its runs, timed or not, include those on the perfect crystal, but not any shared ones behind its element's energy."]}}